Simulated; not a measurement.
{"formula": "ScRh2Ga3", "space_group": "Cmcm", "property": "optical response and colour of a metal", "method": {"name": "r²SCAN", "program": "dft", "known_error": "In our tests on 21 metals, its reflectance near 633 nm missed the measured one by 4 percentage points in the median, but by 19 to 28 in copper, TiN and AuAl₂, and in an earlier test by 38 in VN."}, "notes": ["The spectrum is that of independent particles, without local fields or spin–orbit coupling. The free electrons' damping isn't calculated, but taken as 0.1 eV. The transitions between bands are smeared by 0.1 eV, and their lifetimes, which would smooth peaks and dips, are left out.", "A reflectance is a flat surface's at normal incidence, and the colour is that of its mirror reflection in daylight. They and ε are means over polarisations. The film is free-standing and has that mean ε, and the sunlight is AM1.5G. The sphere is far smaller than the wavelength, and a value for a range is a mean over photon energy.", "The lowest plasmon is taken as the first energy at which ε₁ rises through zero with an ε₂ under 2, or under 5 if that zero is sharp. The strongest peak of energy loss can lie far higher. Over 8 eV ε₁ often grazes zero, so the plasmon can be many eV wide, and another zero could have counted. Its energy hasn't been tested against measurement."], "structure": {"cell": {"a": 8.946, "b": 7.813, "c": 5.601}, "sites": [["Sc", "4c", 0, 0.1173, 0.25], ["Rh", "8e", 0.2683, 0, 0], ["Ga", "4c", 0, 0.4879, 0.25], ["Ga", "8g", 0.1588, 0.7722, 0.25]], "relaxed_in": "r²SCAN", "starting_structure": "a guess, made by putting other elements into a known structure and scaling its cell"}, "values": {"unscreened_plasma_energy_of_free_electrons_eV": 4.39, "least_unscreened_plasma_energy_over_polarisations_eV": 3.49, "polarisation_of_plasmon_and_onset": "along b", "lowest_plasmon_eV": 14.38, "interband_onset_eV": null, "reflectance_percent": {"450 nm": 45, "550 nm": 52, "633 nm": 56, "650 nm": 58}, "permittivity_at_633_nm": {"ε1": -5.3, "ε2": 15}, "interband_ε2": {"0.5 eV": 42, "0.75 eV": 43, "1 eV": 40, "1.25 eV": 28, "1.5 eV": 24, "2 eV": 14, "3 eV": 12, "5 eV": 9.4}, "plasmonic_quality_−ε1/ε2_at_633_nm": 0.35, "colour_CIELAB": {"L*": 77, "a*": 2, "b*": 8, "C*": 8}, "sunlight_absorbed_by_an_opaque_piece_percent": 42, "daylight_through_a_10_nm_film_percent": 33, "width_of_hyperbolic_range_eV": 0.0, "absorption_of_a_small_sphere_in_water_um2_per_um3": {"400 to 700 nm": 17, "700 to 1350 nm": 5.2}, "mean_interband_ε2_from_800_to_2500_nm": 35}, "ground_state": {"method": "r²SCAN", "program": "dft", "energy_above_hull_meV_per_atom": 97, "magnetic_order": "none"}, "notes_on_the_results": {"notes": ["The free electrons' plasma energy is 4.39 eV (4.5 along a, 5.1 along b and 3.5 along c). The plasmon is given for light polarised along b, where the crystal conducts best. With the transitions between bands, the lowest plasmon lies at 14.38 eV, where that polarisation's ε₁ rises through zero and ε₂, with the free electrons' part, is 0.95.", "For light polarised along b, the ε₂ of the transitions between bands is already over 1 at 0.3 eV, the lowest energy that is looked at, so no onset is given. A clear window, in which it stays under 1 just above the plasmon, is looked for only where the plasmon lies under 5 eV.", "At 633 nm, by axis, ε is −15 + 17i along a, −5.6 + 16i along b and 4.6 + 12i along c. Depending on the polarisation, it reflects 71% along a, 58% along b and 40% along c, a contrast of 31 points.", "The absorption of a small sphere of it in water has no strong, clear peak between 0.5 and 5 eV, but rises to 54 μm² per μm³ by 5 eV. The sphere's plasmon needs ε₁ near −3.5 and a small ε₂.", "From 1.16 eV to 5.13 eV, ε₁ is negative for one polarisation and positive for another, and that is the widest of several such stretches. But to count as hyperbolic it has to be larger in size than ε₂ in both, and no such range is 0.05 eV wide. Within that stretch it comes nearest at 2.27 eV, where ε is −6.7 + 10i along a, −4.5 + 14i along b and 7.9 + 12i along c."]}, "run_times": {"this_property": ["r²SCAN single point with independent-particle optics (12 atoms, 288 k-points, 89 empty bands): 43 min on 4 vCPUs (AMD EPYC)."]}}